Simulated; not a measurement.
{"formula": "CaSc3In4", "space_group": "R-3m", "property": "electric field gradients and quadrupole couplings", "method": {"name": "r²SCAN", "program": "dft", "known_error": "In our tests on 74 crystals, 83 quadrupole couplings of various elements lay typically 10% from the measured ones, and within 25% four times in five, though small ones can be far off."}, "notes": ["The gradients are for atoms at rest. Vzz is the tensor's principal value of largest size. A coupling is the size of eQVzz/h, for the isotope's tabulated quadrupole moment Q (Stone, IAEA, INDC(NDS)-0833, 2021). A site's number counts its element's sites in the structure's order.", "Spin–orbit coupling is left out, which can move the gradients at and beside In. In our tests it moved some heavy elements' by next to nothing, and Bi's in Bi₂Se₃ by over half."], "caution": "Some of these results are doubtful; see the notes after them.", "structure": {"cell": {"a": 5.112, "c": 25.058}, "sites": [["Ca", "3a", 0, 0, 0], ["Sc", "3b", 0, 0, 0.5], ["Sc", "6c", 0, 0, 0.2498], ["In", "6c", 0, 0, 0.1271], ["In", "6c", 0, 0, 0.3772]], "relaxed_in": "r²SCAN", "starting_structure": "a calculated one from the Alexandria database"}, "values": {"sites": {"Ca": {"Vzz_1e21_V_per_m2": 0.45, "asymmetry": 0.0, "isotope": "43Ca", "quadrupole_coupling_size_MHz": 0.444, "highest_NQR_line_MHz": 0.095}, "Sc1": {"Vzz_1e21_V_per_m2": -0.54, "asymmetry": 0.0, "isotope": "45Sc", "quadrupole_coupling_size_MHz": 2.89, "highest_NQR_line_MHz": 0.62}, "Sc2": {"Vzz_1e21_V_per_m2": -0.02}, "In1": {"Vzz_1e21_V_per_m2": 0.74, "asymmetry": 0.0, "Vzz_axis": "along c (along its bonds to Ca and Sc)", "isotope": "115In", "quadrupole_coupling_size_MHz": 13.7, "highest_NQR_line_MHz": 2.29}, "In2": {"Vzz_1e21_V_per_m2": -1.01, "asymmetry": 0.0, "Vzz_axis": "along c (towards a neighbouring Sc)", "isotope": "115In", "quadrupole_coupling_size_MHz": 18.9, "highest_NQR_line_MHz": 3.15}}}, "ground_state": {"method": "r²SCAN", "program": "dft", "energy_above_hull_meV_per_atom": 76, "magnetic_order": "none"}, "notes_on_the_results": {"notes": ["At In1, a coarser mesh of k-points changes the gradient by 8%.", "By Löwdin's projections, In1's p orbital along the axis of Vzz holds 0.82 electrons, and the two across it 0.83 each on average; In2's p orbital along the axis of Vzz holds 0.84 electrons, and the two across it 0.82 each on average. These counts move charge from anions to cations, so they compare only between sites with like neighbours, and to about 0.03 electron. In our tests an imbalance of under 0.2 electron followed the gradient poorly.", "At Ca, Sc1 and Sc2, a coarser mesh of k-points may change the gradient by up to a quarter, or by 0.04 × 10²¹ V/m² where it is small.", "At Sc2 the asymmetry comes out as 0.00, and 45Sc's coupling and highest NQR line as 0.115 and 0.025 MHz. Only Vzz is given as a value, and it shows only that the gradient is near zero, since in a metal so small a one may be mostly the k-mesh's noise."]}, "run_times": {"this_property": ["r²SCAN single point with electric field gradients, 2 runs (8 atoms): 9 s (1,323 k-points) and 11 s (2,048 k-points) on 16 vCPUs (AMD EPYC).", "r²SCAN single point (8 atoms, 500 k-points): 16 s on 4 vCPUs (AMD EPYC).", "Together these used 6.4 vCPU-minutes."]}}